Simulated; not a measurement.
{"formula": "NiI2", "space_group": "R-3m", "property": "an insulator's onset of absorption, refractive index and limiting solar efficiency", "method": {"name": "an absorption spectrum, starting from the crystal as relaxed in r²SCAN+U+rVV10 (U = 2.4 eV on Ni)", "program": "dft", "settings": {"gap": "own", "wavelength": 589, "thickness": 500}, "run_in": "r²SCAN+U+rVV10", "by_quantity": ["optical gap: r²SCAN+U+rVV10 with independent particles and r²SCAN+U+rVV10's gap, where absorption reaches 1 per μm; by direct transitions alone, 0.40 eV above the indirect gap", "birefringence: r²SCAN+U+rVV10 with independent particles and r²SCAN+U+rVV10's gap, at long wavelengths; in size", "electronic permittivity: r²SCAN+U+rVV10 with independent particles and r²SCAN+U+rVV10's gap; a mean over directions", "refractive index: r²SCAN+U+rVV10 with independent particles and r²SCAN+U+rVV10's gap, at long wavelengths; a mean over directions"], "in_general": "Direct transitions are summed as independent particles, usually on r²SCAN's bands, and all are moved by one shift, to the chosen method's least direct gap. Excitons, local fields, phonons and spin–orbit coupling are left out. Abbe numbers are typically a quarter too high, and absorption near the edge is often only half the measured. The DFT code gives the shifted dielectric function and the gap's transitions, from few k-points, since it interpolates by k·p theory. Our own scripts work out the absorption, indices, Kane energy and a film's limiting efficiency under NREL's ASTM G173 spectrum."}, "structure": {"cell": {"a": 3.948, "c": 19.915}, "sites": [["Ni", "3a", 0, 0, 0], ["I", "6c", 0, 0, 0.2555]], "relaxed_in": "r²SCAN+U+rVV10 (U = 2.4 eV on Ni)", "starting_structure": "a calculated one from the Materials Project"}, "values": {"photon_energy_at_which_absorption_reaches_1_per_μm_in_eV": "2.03 (by direct transitions alone, 0.40 eV above the indirect gap)", "height_of_the_onset_of_absorption_above_the_band_gap_in_eV": 0.4, "Kane_energy_of_the_transition_across_the_least_direct_gap_in_eV": 0.0, "spread_of_the_onset_of_absorption_between_polarisations_in_eV": 0.02, "absorption_coefficient_at_589_nm_in_per_μm": 5.07, "limiting_solar_efficiency_of_a_film_500_nm_thick_in_%": 18.7, "refractive_index_at_589_nm": 3.22, "refractive_index_at_589_nm_if_that_lies_below_the_direct_gap": null, "long-wave_refractive_index_by_independent_particles": 2.52, "electronic_permittivity_by_independent_particles": 6.34, "birefringence_at_589_nm": 0.191, "birefringence_at_589_nm_if_that_lies_below_the_direct_gap": null, "long-wave_birefringence_by_independent_particles": 0.107, "Abbe_number": null}, "notes_on_the_results": {"notes": ["Optical spectrum by independent particles, in the DFT code with r²SCAN+U+rVV10, without excitons, local fields, phonons or spin–orbit coupling. The least direct gap is the same as in r²SCAN+U+rVV10, 1.81 eV. The band gap in r²SCAN+U+rVV10 is 1.63 eV, and without phonons nothing is absorbed between the two.", "The transition across r²SCAN+U+rVV10's least direct gap is forbidden or nearly so: its Kane energy 2|p|²/m is under 0.01 eV. The first one at that point whose mean Kane energy is 1 eV or more lies 0.57 eV higher.", "Averaged over polarisations, absorption reaches 1 per μm (10⁴ cm⁻¹) at 2.03 eV, which is 0.40 eV above the band gap of 1.63 eV, and 10 per μm at 2.26 eV. At 589 nm (2.10 eV) it is 5.1 per μm.", "The polarisations' onsets lie close together: their spread, from where one reaches 1 per μm to where all do, is 0.02 eV.", "Up to 9 eV, the mean ε₂ has peaks of 6.0 at 2.5 eV, 3.6 at 3.8 eV, 9.1 at 5.9 eV and 7.8 at 7.0 eV.", "With the ions held, the mean permittivity is 6.34 in the static limit, for a long-wave index of 2.52 and a birefringence of 0.107. At 589 nm the mean refractive index is 3.22 (3.29 across c and 3.10 along c), with a birefringence of 0.191. That photon's energy lies above the direct gap, so the index there is the real part of a complex one, and can change fast with the wavelength. The mean index doesn't rise from 656 nm to 486, where it is 2.90 and 2.88, so it has no Abbe number.", "Sunlight (AM1.5G) offers 24.6 mA/cm² above the band gap of 1.63 eV, of which a film 500 nm thick on a mirror, with no reflection at its front, absorbs 15.4 by direct transitions. With only the radiative loss of a perfect absorber with that gap, the film's efficiency would be 18.7%.", "In a magnet one shift for all transitions is crude, and those within an ion's own shell, which colour many such crystals, are missing. Local fields would lower the index and the absorption most for light polarised perpendicular to its layers. If p, d or f levels of I form a band edge, spin–orbit coupling mixes them, which can brighten a weak or forbidden transition, though not one that parity forbids."]}, "run_times": {"this_calculation": ["r²SCAN+U+rVV10 single point with independent-particle optics, 2 runs (6 atoms, 256 k-points, spin-polarised): 61 s (1 k-point for the optics, 22 empty bands) and 4.5 min (43 empty bands) on 4 vCPUs (AMD EPYC)."]}}